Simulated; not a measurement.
{"formula": "TlMoHCl6", "space_group": "P1", "property": "Bader charges", "method": {"name": "r²SCAN+U+rVV10 (U = 2.7 eV on Mo), with Bader's analysis of the density", "program": "our DFT code", "known_error": "In our tests on over 100 crystals, our DFT code's and VASP's mean charges of an element differed by 0.01 e in the median, and by about 0.3 e at most, in perchlorates, where our DFT code's match a calculation with all the electrons."}, "notes": ["Sites are numbered by element in the order of the structure's list, and are given only where an element's atoms differ by 0.05 e or more.", "A Bader charge is not an oxidation state: in a salt it's usually smaller, and in an alloy it also counts how the atoms share the space.", "Our own script averages the atoms' charges, and gives any maximum of the density on a bond between two like atoms of a non-metal or metalloid to those atoms.", "The values leave out spin–orbit coupling.", "The remaining notes are on the crystal's structure and ground state.", "r²SCAN+U+rVV10 can choose the wrong magnetic order, or give one to a crystal that really has none."], "caution": "The crystal's structure or ground state is in some doubt; see the notes after the results.", "values": {"mean_charges_e": {"Tl": 0.81, "Mo": 1.99, "H": 0.41, "Cl": -0.53}, "charges_of_unlike_sites_e": {"Cl1": -0.55, "Cl2": -0.54, "Cl3": -0.43, "Cl4": -0.58, "Cl5": -0.54, "Cl6": -0.57}, "mean_basin_volumes_Å3": {"Tl": 32.4, "Mo": 12.4, "H": 2.5, "Cl": 29.0}}, "structure": {"cell": {"a": 6.155, "b": 6.211, "c": 6.698, "alpha": 97.3, "beta": 100.68, "gamma": 111.15}, "sites": [["Tl", "1a", 0, 0, 0], ["Mo", "1a", 0.8778, 0.38, 0.4816], ["H", "1a", 0.8473, 0.8563, 0.4749], ["Cl", "1a", 0.1987, 0.6671, 0.7425], ["Cl", "1a", 0.0941, 0.1189, 0.4993], ["Cl", "1a", 0.6517, 0.6449, 0.4691], ["Cl", "1a", 0.5624, 0.0877, 0.2087], ["Cl", "1a", 0.6801, 0.22, 0.7283], ["Cl", "1a", 1.0589, 0.5396, 0.2209]], "relaxed_in": "r²SCAN+U+rVV10 (U = 2.7 eV on Mo)", "starting_structure": "a calculated one from the Alexandria database"}, "ground_state": {"method": "r²SCAN+U+rVV10", "program": "our DFT code", "energy_above_hull_meV_per_atom": 71, "magnetic_order": "antiferromagnetic"}, "notes_on_the_results": {"notes": ["The basins leave out 4% of the cell, where the density is under 0.001 electrons per bohr³.", "The remaining notes are on the crystal's structure and ground state.", "The crystal's relaxation moved far from the starting structure.", "The gap in r²SCAN+U+rVV10 may be too narrow, but a U on Mo or W can also open a gap in a crystal that is really a metal."]}, "run_times": {"this_property": ["Our DFT code, r²SCAN+U+rVV10 single point with Bader charges (18 atoms, 90 k-points, spin-polarised): 2.0 min on 16 vCPUs (Intel Xeon)."]}}